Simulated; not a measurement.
{"formula": "Cs3Na2LaF9", "space_group": "P-3m1", "property": "band gap", "method": {"name": "HSE06, without phonons or spin–orbit coupling", "program": "dft", "known_error": "In our tests HSE06 and r²SCAN disagreed on which magnets are half-metals, as on Co₂MnSi and Co₂FeSi, and we have no test of one spin's gap against measurement."}, "notes": ["HSE06 exaggerates a metal's splitting of the spins, and can make a half-metal of one that really has no such gap, or no moments.", "The calculation keeps the crystal's symmetry, so it could miss a gap that needs orbitals or charges to order, or atoms to pair.", "The remaining notes are on the crystal's structure and ground state.", "r²SCAN can give a metal moments that are too large, or that the real one lacks, and can choose the wrong order."], "caution": "The crystal's structure or ground state is in some doubt; see the notes after the results.", "values": {"band_gap_eV": 0.0, "gap_of_one_spin_eV": 8.84, "sizes_of_the_largest_moments_within_atomic_spheres_μB": {"F": 0.34}}, "structure": {"cell": {"a": 6.43, "c": 8.1}, "sites": [["Cs", "1a", 0, 0, 0], ["Cs", "2d", "1/3", "2/3", 0.3084], ["Na", "2d", "1/3", "2/3", 0.8271], ["La", "1b", 0, 0, 0.5], ["F", "3e", 0.5, 0, 0], ["F", "6i", 0.1665, 0.8335, 0.6707]], "relaxed_in": "r²SCAN", "starting_structure": "a calculated one from the Alexandria database"}, "ground_state": {"method": "r²SCAN", "program": "dft", "energy_above_hull_meV_per_atom": 55, "band_gap_eV": 0.0, "magnetic_order": "ferromagnetic", "kind_of_order_is_decided_in_this_method": false}, "notes_on_the_results": {"notes": ["It is a half-metal in HSE06: the majority spin has a gap of 8.84 eV, with the Fermi level about 0.9 eV above the gap's lower edge.", "In r²SCAN it is a half-metal too.", "The remaining notes are on the crystal's structure and ground state.", "The magnetic order is undecided, since the lowest states are too close to rank with confidence.", "A distortion to a lower symmetry strains the crystal by up to 1.3% and shifts atoms by up to 0.03 Å, which is averaged out in the structure that is given.", "The ground state's Fermi level lies about 0.2 eV below a gap of about 7.3 eV, with 1 hole between them for every 15 atoms. The crystal's carriers and moments are those of holes in its anions' p bands. A functional without exact exchange spreads such holes too far, and so can a hybrid on the same symmetric structure. A real crystal would probably trap them, on single anions or in bonds between two, and not be a magnetic metal."]}, "run_times": {"this_property": ["HSE06 single point with band energies (15 atoms, 64 k-points, bands at 11 k-points, spin-polarised): 2.7 min on 16 vCPUs (AMD EPYC)."]}}